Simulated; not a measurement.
{"material": "amorphous Zr₀.₆Al₀.₄O₁.₈ on InSb", "family": "amorphous insulators on silicon, germanium and other cubic channels", "design": {"channel": "InSb", "host": "Zr", "guest": "Al", "share": 0.4, "nitrogen": 0}, "what": "one cell of amorphous Zr₀.₆Al₀.₄O₁.₈", "formula": "Al16Zr24O72", "method": "Quenched from the melt with the learned potential PET-MAD, which also gave the vibrations, and relaxed with its cell in r²SCAN (our DFT code). The gap with vibrations is from one snapshot, so its difference from the gap at rest is noisy. A gap is at Γ. It passes over one filled level for every 20 anions, and up to as many empty ones that are spread over fewer than ten atoms. The optical permittivity is from r²SCAN in VASP.", "check_against_measurements": {"summary": "This method failed its check, against internal photoemission from one group on 12 channels and photoemission from seven groups on silicon. Between channels, a change in the insulator's conduction edge over the channel's valence edge was 0.68 eV off (root mean square), where 0.5 was allowed and predicting no change gives 0.70. A change of insulator was 0.69 eV off for electrons, against 0.64, and 0.87 for holes, against 0.92. Without silica, both were about twice as far off as predicting no change. Against internal photoemission, the conduction edges of insulators other than silica lay 0.5 eV too low on silicon, on average, and 0.5 eV too high on germanium. Barriers for holes were 0.7 eV too high on average, and Al₂O₃'s and HfO₂'s on silicon 0.9 to 2.3 eV too high. Nine of the alloy channels weren't compared, SiGe among them. The channel's gap, which the barrier for electrons subtracts, is unchecked, as are the density, the permittivity and the bonds.", "properties": {}}, "caveats": ["By our own rule, a cell is partly crystallised if its cations' strongest Bragg peak is over half a perfect crystal's. Glassy ones have 0.15 to 0.4 of it, and some lie between.", "The hybrid's gaps of these glasses can miss those of real films by about 2 eV either way. Silica's is 9.9 eV against a measured 8.9 (Afanas'ev and Stesmans, 2000)."], "quench_ps": 13.8, "partly_crystallised": false, "density_g_cm3": 4.585, "optical_permittivity_zz": 3.843, "gap_ev": {"r2scan": 4.338, "hse06": 5.451, "dielectric_dependent_pbe0": 6.32, "dielectric_dependent_pbe0_with_vibrations": 5.887}, "cations": {"Al": {"anions_around": 4.438, "median_bond_angstrom": 1.79}, "Zr": {"anions_around": 6.667, "median_bond_angstrom": 2.149}}, "largest_force_left_ev_angstrom": 0.059, "structure_from_learned_potential": {"lattice_angstrom": [[11.11, 0.0, 0.0], [0.0, 11.11, 0.0], [0.0, 0.0, 11.11]], "sites_fractional": [["O", 0.1348, 0.3878, 0.5435], ["O", 0.4427, 0.7026, 0.291], ["O", 0.8374, 0.6494, 0.1588], ["Zr", 0.6619, 0.5795, 0.7997], ["O", 0.5068, 0.912, 0.9046], ["Zr", 0.2662, 0.2719, 0.4739], ["Zr", 0.9201, 0.7031, 0.7345], ["O", 0.2084, 0.9297, 0.013], ["Zr", 0.6212, 0.8832, 0.744], ["O", 0.3019, 0.8846, 0.2189], ["O", 0.3786, 0.0937, 0.1231], ["O", 0.1558, 0.1207, 0.174], ["O", 0.4726, 0.3026, 0.1154], ["O", 0.704, 0.8087, 0.3242], ["O", 0.9196, 0.2103, 0.2331], ["Zr", 0.4799, 0.3689, 0.2939], ["Al", 0.7593, 0.515, 0.196], ["Zr", 0.5504, 0.0953, 0.4563], ["O", 0.2047, 0.0107, 0.3794], ["Zr", 0.1592, 0.537, 0.1413], ["O", 0.5151, 0.5096, 0.6888], ["Al", 0.7514, 0.7466, 0.4624], ["Al", 0.0943, 0.0279, 0.0584], ["Zr", 0.5474, 0.8442, 0.2524], ["O", 0.0656, 0.5308, 0.3158], ["O", 0.561, 0.1858, 0.3035], ["O", 0.4638, 0.958, 0.3779], ["O", 0.249, 0.3586, 0.7565], ["Al", 0.9322, 0.6538, 0.0249], ["O", 0.6035, 0.0964, 0.7074], ["O", 0.0253, 0.942, 0.1796], ["O", 0.8155, 0.4091, 0.0934], ["Al", 0.2005, 0.8074, 0.1161], ["O", 0.1288, 0.3589, 0.1819], ["O", 0.7306, 0.0952, 0.5079], ["O", 0.3776, 0.6959, 0.524], ["Zr", 0.1369, 0.9678, 0.6707], ["O", 0.743, 0.7438, 0.7653], ["Al", 0.6328, 0.8972, 0.0157], ["O", 0.7642, 0.8641, 0.5696], ["O", 0.003, 0.3541, 0.7475], ["Al", 0.0406, 0.6474, 0.4247], ["O", 0.9448, 0.7749, 0.9162], ["O", 0.82, 0.4598, 0.3336], ["O", 0.3689, 0.4227, 0.4507], ["Zr", 0.7546, 0.4449, 0.5171], ["Zr", 0.3676, 0.0229, 0.9365], ["Al", 0.836, 0.2533, 0.1045], ["Al", 0.22, 0.2066, 0.7928], ["O", 0.862, 0.155, 0.7222], ["O", 0.5136, 0.1451, 0.9578], ["O", 0.0011, 0.8596, 0.6923], ["Zr", 0.9844, 0.364, 0.3233], ["O", 0.1478, 0.7453, 0.3656], ["Zr", 0.2736, 0.276, 0.1054], ["Zr", 0.3723, 0.4703, 0.8363], ["O", 0.5209, 0.5139, 0.9491], ["O", 0.9665, 0.0267, 0.9597], ["O", 0.2608, 0.8994, 0.7915], ["O", 0.9031, 0.3314, 0.4966], ["O", 0.6806, 0.3156, 0.6093], ["O", 0.3502, 0.1144, 0.776], ["O", 0.2419, 0.8711, 0.5669], ["O", 0.485, 0.9036, 0.6293], ["Zr", 0.5881, 0.3169, 0.9599], ["Al", 0.8463, 0.9846, 0.5072], ["O", 0.8082, 0.5898, 0.9247], ["O", 0.6585, 0.6278, 0.5039], ["O", 0.7923, 0.8756, 0.0934], ["O", 0.4364, 0.1973, 0.5528], ["O", 0.2755, 0.4328, 0.9933], ["Zr", 0.4866, 0.5518, 0.5201], ["O", 0.5921, 0.4267, 0.4232], ["Al", 0.9456, 0.1461, 0.8553], ["O", 0.5849, 0.9855, 0.1402], ["Zr", 0.1266, 0.4966, 0.6892], ["O", 0.897, 0.7124, 0.4038], ["O", 0.0591, 0.721, 0.1293], ["Zr", 0.3632, 0.7837, 0.6932], ["O", 0.7206, 0.3884, 0.8563], ["O", 0.2221, 0.1785, 0.9554], ["O", 0.5231, 0.7217, 0.7731], ["O", 0.5648, 0.7589, 0.0849], ["Zr", 0.0175, 0.2345, 0.6023], ["O", 0.2847, 0.6732, 0.0829], ["O", 0.6889, 0.2057, 0.0823], ["Al", 0.7269, 0.1759, 0.6507], ["O", 0.2777, 0.5999, 0.7447], ["Zr", 0.8929, 0.8149, 0.2337], ["O", 0.0812, 0.1246, 0.7776], ["O", 0.3256, 0.2269, 0.304], ["O", 0.8015, 0.5411, 0.6753], ["O", 0.0152, 0.5714, 0.8109], ["O", 0.0402, 0.6228, 0.582], ["Zr", 0.036, 0.0668, 0.3263], ["Al", 0.5419, 0.1408, 0.13], ["Zr", 0.4586, 0.606, 0.1224], ["Al", 0.2892, 0.0506, 0.248], ["O", 0.5974, 0.5045, 0.1965], ["Al", 0.4742, 0.1882, 0.7138], ["O", 0.0894, 0.229, 0.402], ["O", 0.1971, 0.1654, 0.6088], ["O", 0.3499, 0.4784, 0.2115], ["O", 0.9187, 0.2536, 0.9651], ["O", 0.8873, 0.9576, 0.3572], ["Zr", 0.9002, 0.431, 0.8961], ["Al", 0.8674, 0.9039, 0.9567], ["O", 0.4791, 0.3167, 0.809], ["O", 0.989, 0.0547, 0.5347], ["Zr", 0.2974, 0.8222, 0.4002], ["O", 0.7304, 0.9452, 0.8907], ["O", 0.0182, 0.5162, 0.0273]]}, "structure_after_r2scan": {"lattice_angstrom": [[10.972, -0.151, -0.131], [-0.151, 11.156, 0.371], [-0.131, 0.371, 11.179]], "sites_fractional": [["O", 0.1462, 0.3776, 0.5398], ["O", 0.492, 0.6503, 0.3063], ["O", 0.8504, 0.6517, 0.1469], ["Zr", 0.6449, 0.5905, 0.7965], ["O", 0.507, 0.9102, 0.9382], ["Zr", 0.2729, 0.27, 0.4725], ["Zr", 0.9042, 0.7502, 0.7434], ["O", 0.2202, 0.9306, 0.0212], ["Zr", 0.5945, 0.8957, 0.7783], ["O", 0.3097, 0.8211, 0.2345], ["O", 0.3872, 0.0817, 0.1374], ["O", 0.1718, 0.1242, 0.1842], ["O", 0.4825, 0.2915, 0.1243], ["O", 0.6297, 0.8607, 0.4068], ["O", 0.9297, 0.1931, 0.2175], ["Zr", 0.5063, 0.3497, 0.3043], ["Al", 0.7774, 0.5189, 0.2064], ["Zr", 0.5409, 0.0448, 0.4794], ["O", 0.1946, 0.9914, 0.3715], ["Zr", 0.1599, 0.5292, 0.1112], ["O", 0.4972, 0.5376, 0.6784], ["Al", 0.7382, 0.7565, 0.4671], ["Al", 0.116, 0.0422, 0.0605], ["Zr", 0.5099, 0.8352, 0.2708], ["O", 0.0693, 0.525, 0.2846], ["O", 0.5705, 0.1731, 0.317], ["O", 0.4209, 0.972, 0.3637], ["O", 0.2348, 0.3689, 0.7575], ["Al", 0.9356, 0.659, 0.0132], ["O", 0.5984, 0.0961, 0.7286], ["O", 0.0371, 0.9491, 0.1755], ["O", 0.8573, 0.3994, 0.1529], ["Al", 0.2214, 0.7898, 0.1023], ["O", 0.1308, 0.3553, 0.169], ["O", 0.7247, 0.0619, 0.5333], ["O", 0.3642, 0.7067, 0.4994], ["Zr", 0.1651, 0.9819, 0.6876], ["O", 0.7162, 0.7645, 0.7593], ["Al", 0.6424, 0.8964, 0.0452], ["O", 0.8333, 0.8304, 0.5708], ["O", 0.9849, 0.3708, 0.7209], ["Al", 0.9752, 0.6099, 0.3828], ["O", 0.9371, 0.7977, 0.9226], ["O", 0.8493, 0.4946, 0.3512], ["O", 0.3907, 0.415, 0.4466], ["Zr", 0.7712, 0.4466, 0.5322], ["Zr", 0.3755, 0.0269, 0.951], ["Al", 0.8469, 0.258, 0.0936], ["Al", 0.2244, 0.2231, 0.8191], ["O", 0.8683, 0.1496, 0.7212], ["O", 0.513, 0.1471, 0.9629], ["O", 0.0129, 0.8958, 0.7237], ["Zr", 0.9808, 0.3591, 0.3026], ["O", 0.0742, 0.7448, 0.3583], ["Zr", 0.2827, 0.2787, 0.1172], ["Zr", 0.3663, 0.4794, 0.8203], ["O", 0.516, 0.5158, 0.9428], ["O", 0.978, 0.0488, 0.9636], ["O", 0.2934, 0.8944, 0.7893], ["O", 0.8957, 0.3122, 0.4784], ["O", 0.6922, 0.3096, 0.6213], ["O", 0.3409, 0.1246, 0.7834], ["O", 0.2125, 0.8566, 0.5772], ["O", 0.4932, 0.9107, 0.6168], ["Zr", 0.5778, 0.3198, 0.964], ["Al", 0.8531, 0.9749, 0.5012], ["O", 0.8117, 0.6086, 0.9094], ["O", 0.6655, 0.6248, 0.5181], ["O", 0.8014, 0.8876, 0.1048], ["O", 0.4445, 0.181, 0.5533], ["O", 0.2776, 0.4244, 0.9851], ["Zr", 0.4916, 0.5656, 0.4859], ["O", 0.6164, 0.4323, 0.4226], ["Al", 0.9536, 0.1674, 0.8516], ["O", 0.5909, 0.9778, 0.1637], ["Zr", 0.1062, 0.5039, 0.6593], ["O", 0.8452, 0.7141, 0.3666], ["O", 0.0765, 0.7146, 0.1085], ["Zr", 0.3559, 0.7693, 0.6779], ["O", 0.7142, 0.4033, 0.8786], ["O", 0.2184, 0.1705, 0.9716], ["O", 0.4963, 0.7316, 0.7947], ["O", 0.5716, 0.7575, 0.113], ["Zr", 0.0206, 0.2295, 0.5866], ["O", 0.3026, 0.66, 0.0671], ["O", 0.6947, 0.2133, 0.083], ["Al", 0.7272, 0.1628, 0.6545], ["O", 0.2617, 0.6058, 0.7241], ["Zr", 0.9187, 0.8158, 0.2284], ["O", 0.0894, 0.1526, 0.7715], ["O", 0.3354, 0.2229, 0.311], ["O", 0.786, 0.5342, 0.6963], ["O", 0.0086, 0.6057, 0.7687], ["O", 0.9879, 0.5663, 0.5339], ["Zr", 0.0303, 0.0706, 0.3193], ["Al", 0.5548, 0.135, 0.1518], ["Zr", 0.4767, 0.5903, 0.1249], ["Al", 0.3069, 0.0631, 0.2742], ["O", 0.6212, 0.4826, 0.1836], ["Al", 0.4738, 0.1943, 0.713], ["O", 0.096, 0.2322, 0.3897], ["O", 0.1999, 0.1434, 0.5858], ["O", 0.3673, 0.4573, 0.2044], ["O", 0.9154, 0.2779, 0.9485], ["O", 0.883, 0.9517, 0.3487], ["Zr", 0.8934, 0.455, 0.8545], ["Al", 0.8729, 0.9267, 0.9673], ["O", 0.4722, 0.3237, 0.8016], ["O", 0.9856, 0.0619, 0.5177], ["Zr", 0.2315, 0.8148, 0.4038], ["O", 0.7275, 0.9491, 0.9043], ["O", 0.0184, 0.524, 0.9928]]}, "run_times": ["r²SCAN and HSE06 on the channel's crystal in our DFT code (8 atoms): 59 s on 16 vCPUs (AMD EPYC).", "melt, quench and vibrations of the glass with PET-MAD, 6 runs (112 atoms): 2,454 to 3,212 s each on 4 vCPUs (AMD EPYC).", "r²SCAN relaxation of the glass in our DFT code, 6 runs (112 atoms): 98 to 473 s each on 16 vCPUs (AMD EPYC, Intel Xeon).", "levels of the glass in our DFT code, once with HSE06 and twice with dielectric-dependent PBE0, 6 runs (112 atoms): 279 to 484 s each on 16 vCPUs (AMD EPYC, Intel Xeon).", "melt and quench of the insulator on the channel with PET-MAD, 10 runs (282 atoms): 693 to 4,387 s each on 16 vCPUs (AMD EPYC, Intel Xeon).", "r²SCAN relaxation of the stack in our DFT code, 10 runs (282 atoms): 493 to 1,653 s each on 16 vCPUs (AMD EPYC, Intel Xeon)."]}